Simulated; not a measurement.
{"material": "GaN with Si on 18.8% of the cation sites and compensating vacancies on 6.25% of the cation sites, stress-free", "series": ["Wurtzites with 9 Si on cation sites and 3 cation vacancies, in a cell of 48 formula units, stress-free: the host changes", "GaN with 9 X on cation sites and 3 cation vacancies, in a cell of 48 formula units, stress-free: the element X changes", "GaN with 3n Si on cation sites and n cation vacancies, in a cell of 48 formula units, stress-free: the number n changes"], "method": "Plane-wave PAW DFT in our DFT code, with static nuclei, in a neutral periodic cell of 48 formula units, Ga36Si9N48. Structures were searched with the learned potential PET-MAD, which also proposed the steps, and relaxed on r²SCAN+rVV10's forces at the k-point (¼, ¼, ¼). Values in r²SCAN, PBEsol and LDA are each relaxed again in that functional, on its own lattice, and HSE06's are single points on the r²SCAN+rVV10 structures. Energies, gaps and charges are taken on four k-points that include Γ, after a search for lower electronic states, which also tries spin in the main method, and in the others if the gap is narrow. A gap is between the last filled and the first empty level there, a defect's included. The smooth cutoff is centred at 570 eV, or 510 eV in HSE06. The cell's size and c/a are free, and it keeps its hexagonal or cubic shape. The cations are in one fixed quasi-random arrangement. Coordinations are Hoppe's effective ones, with their weighted bond lengths. PET-MAD tried each compensating vacancy or guest anion on each site in turn, separately in each stress-free phase. The layered structure is the wurtzite's own cell, relaxed with each column's mean buckling held at zero, so it needn't be a minimum. Rock salt and zinc blende have a quasi-random arrangement of their own. Two cells' levels are lined up by the mean electrostatic potential at their N atoms. There is no vibrational, surface or interface energy.", "known_errors": ["The checks against measurements give mean differences, for r²SCAN+rVV10 unless another method is named. Our marks were set beforehand. A value's is in brackets, and changes between compositions or stresses have to be within 50% of their size, with 80% going the right way.", "The lattice constant a, against AlScN and GaScN films: 0.8% off on 13 values (mark 1%); the changes are 31% off; 9 of 9 go the right way. This met our marks.", "The ratio c/a, against AlScN, AlBN, GaScN and ZnMgO films: 0.9% off on 20 values (mark 1.5%); the changes are 33% off; 12 of 12 go the right way. This met our marks.", "The HSE06 gap, against AlScN, AlBN, AlYN and ZnMgO films: 12% off on 13 values (mark 10%); the changes are 39% off; 7 of 8 go the right way. This missed our marks.", "The dopant's share past which rock salt is lower than wurtzite, against where it first appears in films: 33% off on 4 values (mark 25%). This missed our marks. It's 49% against 35 to 40% in AlScN, 37% against 58% in ZnMgO, and 19% against 30% in AlCrN.", "Other dopants weren't checked, nor the effects of vacancies or strain.", "VASP's r²SCAN+rVV10 differs by 1% on 7 energies (of 339 meV per formula unit on average).", "In undoped crystals, on 33 energies (of 350 meV per formula unit on average), the differences from the RPA are 3% for r²SCAN+rVV10, 5% for r²SCAN, 9% for PBEsol, 6% for LDA and 4% for HSE06.", "A doped cell's stress-free phases are searched twice, the second time harder. So a lower form may remain.", "Another quasi-random arrangement of the dopants changed 36 energies between phases by 5% on average, and 27 meV per formula unit at most."], "energy_over_the_wurtzite_phase_meV_per_formula_unit": {"layered hexagonal (held flat)": {"r²SCAN+rVV10": 422.9, "r²SCAN": 427.9, "PBEsol": 400.0, "LDA": 410.4, "HSE06": 425.2, "methods_agree_on_the_sign": "yes"}, "rock salt": {"r²SCAN+rVV10": 739.3, "r²SCAN": 786.5, "PBEsol": 671.7, "LDA": 681.4, "HSE06": 780.7, "methods_agree_on_the_sign": "yes"}, "zinc blende": {"r²SCAN+rVV10": 33.7, "r²SCAN": 34.6, "PBEsol": 30.6, "LDA": 30.3, "HSE06": 40.7, "methods_agree_on_the_sign": "yes"}}, "lowest_of_these": {"r²SCAN+rVV10": "wurtzite", "r²SCAN": "wurtzite", "PBEsol": "wurtzite", "LDA": "wurtzite", "HSE06": "wurtzite"}, "changes": {"from": "GaN, stress-free", "the layered hexagonal (held flat) phase's energy over the wurtzite phase's, in meV per formula unit": {"r²SCAN+rVV10": -67.3, "r²SCAN": -67.5, "PBEsol": -68.1, "LDA": -76.6, "HSE06": -64.5, "methods_agree_on_the_sign": "yes"}, "the rock salt phase's energy over the wurtzite phase's, in meV per formula unit": {"r²SCAN+rVV10": -152.0, "r²SCAN": -160.6, "PBEsol": -188.8, "LDA": -199.2, "HSE06": -174.4, "methods_agree_on_the_sign": "yes"}, "the zinc blende phase's energy over the wurtzite phase's, in meV per formula unit": {"r²SCAN+rVV10": 20.0, "r²SCAN": 20.6, "PBEsol": 19.0, "LDA": 19.5, "HSE06": 21.8, "methods_agree_on_the_sign": "yes"}, "the wurtzite phase's gap, in eV": {"r²SCAN+rVV10": -0.24, "r²SCAN": -0.24, "PBEsol": -0.26, "LDA": -0.28, "HSE06": -0.18, "methods_agree_on_the_sign": "yes"}, "the wurtzite phase's last filled and first empty levels, in eV": {"HSE06": [0.56, 0.37]}}, "phases": {"wurtzite": {"search": "PET-MAD relaxed 211 starts, of which 206 kept this phase, and r²SCAN+rVV10 refined 11.", "r²SCAN+rVV10": {"a_A": 3.128, "c_A": 5.102, "c_over_a": 1.631, "mean_u": 0.377, "least_and_most_buckling_of_a_column_A": [0.44, 0.81], "volume_per_cation_site_A3": 21.61, "by_element": {"Ga": {"coordination": 3.9, "bond_A": 1.935, "bader_charge_e": 1.68}, "Si": {"coordination": 3.8, "bond_A": 1.754, "bader_charge_e": 3.15}, "N": {"coordination": 3.6, "bond_A": 1.882, "bader_charge_e": -1.85}}}, "r²SCAN": {"a_A": 3.134, "c_A": 5.112}, "PBEsol": {"a_A": 3.134, "c_A": 5.114}, "LDA": {"a_A": 3.107, "c_A": 5.072}, "gap_eV": {"r²SCAN+rVV10": 2.13, "r²SCAN": 2.12, "PBEsol": 1.63, "LDA": 1.85, "HSE06": 3.08}, "lowest_sites_found": [{"what": "cation vacancy", "bonded_sites": ["N", "N", "N", "N"], "nearest_dopant_A": 3.1, "nearest_vacancy_A": 4.4}, {"what": "cation vacancy", "bonded_sites": ["N", "N", "N", "N"], "nearest_dopant_A": 3.1, "nearest_vacancy_A": 4.4}, {"what": "cation vacancy", "bonded_sites": ["N", "N", "N", "N"], "nearest_dopant_A": 3.1, "nearest_vacancy_A": 5.4}]}, "layered hexagonal (held flat)": {"r²SCAN+rVV10": {"a_A": 3.232, "c_A": 4.687, "c_over_a": 1.45, "mean_u": 0.5, "least_and_most_buckling_of_a_column_A": [0.0, 0.0], "volume_per_cation_site_A3": 21.2, "by_element": {"Ga": {"coordination": 3.6, "bond_A": 1.927, "bader_charge_e": 1.71}, "Si": {"coordination": 3.8, "bond_A": 1.765, "bader_charge_e": 3.15}, "N": {"coordination": 3.3, "bond_A": 1.879, "bader_charge_e": -1.88}}}, "r²SCAN": {"a_A": 3.232, "c_A": 4.733}, "PBEsol": {"a_A": 3.244, "c_A": 4.67}, "LDA": {"a_A": 3.218, "c_A": 4.622}, "gap_eV": {"r²SCAN+rVV10": 2.03, "r²SCAN": 2.03, "PBEsol": 1.53, "LDA": 1.77, "HSE06": 2.92}, "last_filled_and_first_empty_levels'_shifts_from_the_wurtzite_phase_eV": {"HSE06": [0.1, -0.06]}}, "rock salt": {"search": "PET-MAD relaxed 335 starts, of which 214 kept this phase, and r²SCAN+rVV10 refined 5.", "r²SCAN+rVV10": {"a_A": 4.161, "volume_per_cation_site_A3": 18.02, "by_element": {"Ga": {"coordination": 5.5, "bond_A": 2.07, "bader_charge_e": 1.75}, "Si": {"coordination": 5.4, "bond_A": 1.906, "bader_charge_e": 3.12}, "N": {"coordination": 5.0, "bond_A": 2.026, "bader_charge_e": -1.9}}}, "r²SCAN": {"a_A": 4.172}, "PBEsol": {"a_A": 4.174}, "LDA": {"a_A": 4.136}, "gap_eV": {"r²SCAN+rVV10": 1.75, "r²SCAN": 1.84, "PBEsol": 1.23, "LDA": 1.21, "HSE06": 2.54}, "last_filled_and_first_empty_levels'_shifts_from_the_wurtzite_phase_eV": {"HSE06": [-0.27, -0.81]}, "lowest_sites_found": [{"what": "cation vacancy", "bonded_sites": ["N", "N", "N", "N", "N", "N"], "nearest_dopant_A": 2.9, "nearest_vacancy_A": 2.9}, {"what": "cation vacancy", "bonded_sites": ["N", "N", "N", "N", "N", "N"], "nearest_dopant_A": 2.9, "nearest_vacancy_A": 2.9}, {"what": "cation vacancy", "bonded_sites": ["N", "N", "N", "N", "N", "N"], "nearest_dopant_A": 2.9, "nearest_vacancy_A": 2.9}]}, "zinc blende": {"search": "PET-MAD relaxed 211 starts, of which 211 kept this phase, and r²SCAN+rVV10 refined 5.", "r²SCAN+rVV10": {"a_A": 4.419, "volume_per_cation_site_A3": 21.58, "by_element": {"Ga": {"coordination": 3.9, "bond_A": 1.934, "bader_charge_e": 1.66}, "Si": {"coordination": 3.8, "bond_A": 1.756, "bader_charge_e": 3.15}, "N": {"coordination": 3.6, "bond_A": 1.883, "bader_charge_e": -1.84}}}, "r²SCAN": {"a_A": 4.429}, "PBEsol": {"a_A": 4.429}, "LDA": {"a_A": 4.391}, "gap_eV": {"r²SCAN+rVV10": 1.6, "r²SCAN": 1.59, "PBEsol": 1.15, "LDA": 1.34, "HSE06": 2.49}, "last_filled_and_first_empty_levels'_shifts_from_the_wurtzite_phase_eV": {"HSE06": [0.33, -0.26]}, "lowest_sites_found": [{"what": "cation vacancy", "bonded_sites": ["N", "N", "N", "N"], "nearest_dopant_A": 3.1, "nearest_vacancy_A": 4.4}, {"what": "cation vacancy", "bonded_sites": ["N", "N", "N", "N"], "nearest_dopant_A": 3.1, "nearest_vacancy_A": 4.4}, {"what": "cation vacancy", "bonded_sites": ["N", "N", "N", "N"], "nearest_dopant_A": 3.1, "nearest_vacancy_A": 5.4}]}}, "r²SCAN+rVV10_structure_of_the_wurtzite_phase": {"cell_A": [[9.383, 0.0, 0.0], [0.0, 10.834, 0.0], [0.0, 0.0, 10.203]], "fractional_positions": {"Ga": "0.0075 0.9937 0.0030; 0.1669 0.2482 0.0042; 0.0007 0.1636 0.2511; 0.1656 0.4186 0.2549; 0.0025 0.9978 0.5000; 0.1688 0.2492 0.5004; 0.9993 0.1634 0.7525; 0.1622 0.4178 0.7503; 0.9966 0.5053 0.9986; 0.0038 0.6693 0.2459; 0.1829 0.9116 0.2432; 0.9939 0.5035 0.4992; 0.1724 0.7474 0.4937; 0.0006 0.6676 0.7576; 0.1716 0.9115 0.7552; 0.4996 0.2499 0.0008; 0.3385 0.1610 0.2498; 0.5030 0.4224 0.2576; 0.5007 0.2539 0.5012; 0.3319 0.1671 0.7517; 0.3270 0.5089 0.9965; 0.4897 0.7517 0.0055; 0.5023 0.7507 0.4893; 0.4974 0.9165 0.7464; 0.8330 0.2496 0.0031; 0.6647 0.1669 0.2483; 0.6593 0.9983 0.4943; 0.8327 0.2538 0.4964; 0.6667 0.1678 0.7499; 0.8267 0.4178 0.7484; 0.6653 0.5043 0.9962; 0.8310 0.7494 0.9993; 0.8257 0.9159 0.2484; 0.8282 0.7477 0.4961; 0.6623 0.6625 0.7495; 0.8291 0.9155 0.7494", "Si": "0.3314 0.0026 0.0023; 0.3370 0.9974 0.5006; 0.5038 0.4207 0.7505; 0.3371 0.6614 0.2494; 0.3396 0.4967 0.4975; 0.3388 0.6671 0.7491; 0.6668 0.0029 0.0042; 0.8379 0.4185 0.2547; 0.6639 0.6662 0.2535", "N": "0.0034 0.9923 0.1925; 0.1689 0.2525 0.1944; 0.0027 0.1652 0.4401; 0.1786 0.4248 0.4494; 0.0019 0.9939 0.6908; 0.1669 0.2509 0.6900; 0.9987 0.1651 0.9425; 0.1654 0.4157 0.9390; 0.9900 0.4958 0.1922; 0.1862 0.7397 0.2133; 0.0009 0.6704 0.4378; 0.1830 0.9212 0.4439; 0.9969 0.5007 0.6874; 0.1837 0.7393 0.6874; 0.9916 0.6675 0.9398; 0.1847 0.9348 0.9356; 0.3255 0.0086 0.1671; 0.5004 0.2575 0.1885; 0.3348 0.1522 0.4444; 0.4753 0.4137 0.4394; 0.3322 0.0035 0.6764; 0.4972 0.2651 0.6957; 0.3368 0.1583 0.9410; 0.4941 0.4143 0.9270; 0.3304 0.5082 0.1889; 0.4991 0.7144 0.1911; 0.3381 0.6481 0.4308; 0.4844 0.9209 0.4545; 0.3453 0.5056 0.6807; 0.4883 0.7450 0.6860; 0.3490 0.6603 0.9126; 0.4995 0.9307 0.9459; 0.6828 0.0120 0.1682; 0.8335 0.2651 0.1931; 0.6643 0.1682 0.4377; 0.8518 0.4099 0.4189; 0.6631 0.0017 0.6875; 0.8335 0.2492 0.6871; 0.6654 0.1562 0.9410; 0.8294 0.4141 0.9394; 0.6821 0.5040 0.1971; 0.8190 0.7429 0.1911; 0.6652 0.6802 0.4182; 0.8326 0.9192 0.4375; 0.6524 0.4941 0.7049; 0.8296 0.7483 0.6863; 0.6597 0.6727 0.9399; 0.8187 0.9233 0.9415"}}, "run_times": ["one phase's search with PET-MAD, and its r²SCAN+rVV10 relaxations in our DFT code, 6 runs (93 atoms): 374 to 4,686 s each on 8 vCPUs (AMD EPYC).", "one route's r²SCAN+rVV10 relaxations and elastic bands in our DFT code, with starts and steps from PET-MAD (93 atoms): 662 s on 8 vCPUs (AMD EPYC).", "r²SCAN+rVV10 single points in our DFT code, with a search for lower electronic states and Bader charges (93 atoms): 371 s on 16 vCPUs (AMD EPYC).", "the phases, bands and saddle relaxed again in r²SCAN, in our DFT code, with steps from PET-MAD (93 atoms): 746 s on 8 vCPUs (AMD EPYC).", "r²SCAN single points in our DFT code, with a search for lower electronic states (93 atoms): 94 s on 16 vCPUs (AMD EPYC).", "the phases, bands and saddle relaxed again in PBEsol, in our DFT code, with steps from PET-MAD (93 atoms): 521 s on 8 vCPUs (AMD EPYC).", "PBEsol single points in our DFT code, with a search for lower electronic states (93 atoms): 89 s on 16 vCPUs (AMD EPYC).", "the phases, bands and saddle relaxed again in LDA, in our DFT code, with steps from PET-MAD (93 atoms): 566 s on 8 vCPUs (AMD EPYC).", "LDA single points in our DFT code, with a search for lower electronic states (93 atoms): 52 s on 16 vCPUs (AMD EPYC).", "HSE06 single points in our DFT code, with a search for lower electronic states (93 atoms): 40 s on one H200."]}